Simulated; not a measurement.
{"material": "amorphous SiO₂/largely crystalline HfO₂ with an oxide layer of 50% Dy and 50% Ra", "family": "dipole layers between amorphous silica and largely crystalline hafnia", "design": {"dopant": "Dy", "codopant": "Ra", "share": 50}, "added_cations_1e14_per_cm2": {"Dy": 3.63, "Ra": 3.63}, "method": "Learned potentials made this structure. NEP89 quenched the two films, and PET-MAD relaxed them, and then, with every mass set to 25 u, melted the middle of the stack at 5000 K, held it at 3200 K for 4.5 ps, cooled it to 1400 K in 9 ps and then to 100 K, and relaxed it. r²SCAN in our DFT code at 500 eV (PAW, Γ point, dipole correction) then relaxed it for up to 12 steps, towards 0.12 eV/Å. Atoms tagged 0 stayed where the potentials put them, and those tagged 2 moved as one body. The undoped stacks' and crystalline oxides' values were calculated beforehand in our DFT code, with the same PAW files. A threshold shift is the vacuum step of a blank, which is the same stack with a layer of HfO₂, less this stack's. The learned potential is poor for open 4f shells, so it melted Y in place of Dy, and only the DFT relaxation tells the two apart. There Dy is trivalent, with its 4f electrons held in the core, so their levels are left out of the gap.", "check_against_measurements": "This method missed its check: for six elements, differences between mean shifts were 0.32 V off, where 0.25 was allowed and predicting no change gives 0.44. That supports a large change's direction, and not its size. The other quantities are unchecked. Measured with Dy alone, in other stacks: about −0.25 V from a 1 nm cap, of which an unknown share reached the interface (Van Elshocht et al., Journal of Vacuum Science and Technology B 27, 209, 2009). No measured shift was compared for Ra.", "limits": "There is no silicon channel, gate metal or fixed charge, and the layer was put at the interface by hand. The potentials have no explicit long-range electrostatics. PET-MAD's energies favour large dipoles more than r²SCAN's do, so it probably exaggerates differences between layers. The slab's free faces can set its gap. The melt's height is fixed by an assumed volume for each oxide, which the added thickness mostly repeats.", "note": "This is one small glass. Its step scatters from glass to glass by 0.6 to 1.2 V, depending on the layer, so only the mean of many is a prediction. A state's shares are as our DFT code divides it among the atoms, and another division would give other shares.", "caution": "Some of these results are doubtful; see the notes after them.", "zero_of_the_shifts": "The blank only adds HfO₂ to HfO₂, which should shift nothing, yet its vacuum step lies 0.26 ± 0.05 V from that of the stack with no layer, for an unknown cause. So the zero of these shifts is unsure by about that much, and those from the blank were mostly more negative than the measured ones.", "threshold_shift_of_all_cells_V": {"mean": -0.805, "standard_error": 0.084, "cells": 126, "mean_from_the_stack_with_no_layer": -0.534}, "r2SCAN": {"vacuum_step_hafnia_less_silica_eV": -0.873, "slab_gap_eV": 3.845, "highest_filled_state_shares": {"O": 0.95, "Si": 0.0, "Hf": 0.04, "Ra": 0.01, "Dy": 0.0}, "lowest_empty_state_shares": {"O": 0.42, "Si": 0.0, "Hf": 0.57, "Ra": 0.01, "Dy": 0.0}, "threshold_shift_V": -0.802, "largest_force_left_eV_per_angstrom": 0.078, "dopants": {"Dy": {"effective_coordination_number": 5.19, "oxygen_bond_angstrom": 2.255, "share_of_its_oxygens_on_Si": 0.76, "share_of_its_oxygens_on_Hf": 0.29}, "Ra": {"effective_coordination_number": 6.39, "oxygen_bond_angstrom": 2.822, "share_of_its_oxygens_on_Si": 0.38, "share_of_its_oxygens_on_Hf": 0.77}}, "Si_O_Si_bridges": 40, "oxygens_on_one_Si": 16, "O_O_bonds": 0}, "structure_from_the_learned_potentials": {"cell_angstrom": [10.5, 10.5, 30.0], "elements": "O O O Si O O O Si Si Si O O O O Si O O O O O O O O O O Si Si O O O Si Si O Si O O Si O O O Si Si Si O Si O O Si O O O O O O O O Si O Si O O Si Si O Si O Si Si O Si O O O Hf O O Hf O O Hf O O O Hf O O Hf Hf Hf O O Hf Hf O O O Hf Hf O O O O O O O Hf O Hf Hf Hf O O O O O O O Hf O O Hf O O Hf O Hf O O O Hf Hf O Hf O O O O O O O O Hf Hf O O Ra O O O O Ra Dy Ra Dy O O O O Dy Dy O Ra", "tags": "100111011010110110000010100110101110001000001010011100100010110000110111221221111112122221112211212222122111121212221111221121111111212112222121111111111111111111", "positions_angstrom": [[7.745, 0.963, 14.398], [8.244, 7.063, 5.318], [1.873, 1.411, 7.137], [2.45, 4.093, 13.611], [1.027, 5.252, 17.413], [0.874, 2.697, 16.521], [1.326, 9.439, 7.406], [6.642, 6.226, 10.944], [0.168, 3.053, 9.551], [7.905, 9.722, 8.614], [5.972, 2.272, 12.567], [9.821, 8.393, 6.596], [7.675, 7.274, 11.676], [0.146, 2.28, 11.019], [4.308, 3.884, 6.526], [1.648, 0.213, 12.044], [4.138, 3.775, 10.715], [9.495, 9.501, 8.943], [7.973, 9.884, 5.403], [5.726, 4.216, 5.803], [7.394, 2.097, 5.67], [3.8, 10.243, 7.632], [8.646, 9.478, 12.79], [7.485, 3.846, 7.72], [7.395, 5.699, 9.616], [7.238, 3.66, 6.107], [0.405, 1.994, 6.887], [1.776, 3.376, 9.371], [6.3, 4.936, 11.989], [1.698, 5.361, 7.873], [4.55, 8.371, 13.541], [2.68, 9.256, 8.254], [2.362, 6.104, 10.218], [2.955, 9.913, 11.447], [10.124, 1.134, 13.337], [7.784, 0.582, 7.733], [1.443, 4.853, 6.343], [3.001, 4.612, 5.832], [1.848, 5.369, 12.882], [8.394, 4.509, 5.328], [8.338, 4.94, 8.578], [3.43, 1.327, 7.527], [1.965, 6.646, 8.812], [0.536, 7.417, 8.869], [7.508, 8.292, 12.915], [4.382, 4.26, 8.13], [9.538, 4.234, 9.531], [0.031, 8.687, 7.999], [7.431, 8.528, 7.575], [2.609, 9.598, 9.89], [4.239, 0.343, 11.7], [6.026, 9.067, 13.058], [0.649, 3.451, 6.25], [0.347, 5.81, 5.539], [6.954, 10.154, 9.868], [4.195, 2.248, 6.439], [9.213, 5.822, 5.854], [9.158, 5.789, 7.481], [5.751, 3.805, 13.062], [9.852, 1.128, 6.006], [3.313, 8.577, 12.417], [0.839, 1.591, 12.318], [8.248, 0.815, 6.179], [3.086, 7.684, 8.194], [8.273, 8.459, 6.16], [10.147, 2.132, 8.282], [1.813, 4.051, 16.672], [3.425, 3.536, 9.33], [3.798, 1.894, 8.999], [9.004, 0.088, 13.928], [2.183, 4.474, 15.167], [5.276, 6.951, 10.676], [9.222, 0.976, 22.406], [5.299, 9.813, 23.107], [7.799, 6.735, 18.856], [4.025, 2.67, 24.304], [5.498, 6.134, 22.794], [6.015, 7.806, 16.911], [9.611, 7.831, 22.056], [5.77, 6.418, 18.6], [5.453, 5.248, 17.084], [9.741, 6.084, 20.284], [10.25, 9.596, 20.336], [2.918, 7.696, 24.051], [10.312, 7.883, 18.228], [1.13, 4.346, 22.611], [5.392, 2.6, 22.764], [7.852, 0.934, 23.942], [0.461, 6.343, 22.594], [3.957, 1.269, 15.923], [2.494, 9.752, 17.254], [6.779, 0.127, 20.222], [2.678, 4.349, 23.914], [3.479, 9.651, 24.499], [8.962, 3.855, 22.084], [5.059, 9.543, 20.991], [0.06, 2.544, 22.871], [3.816, 0.562, 20.291], [6.098, 8.082, 23.596], [6.947, 5.921, 24.292], [3.884, 4.254, 22.268], [6.413, 4.319, 22.387], [1.726, 2.664, 13.193], [8.812, 9.455, 23.904], [1.224, 8.291, 23.141], [1.01, 9.433, 18.7], [6.455, 4.604, 19.482], [8.2, 10.396, 16.856], [8.025, 4.92, 20.586], [8.073, 7.555, 23.466], [8.419, 1.779, 17.16], [9.221, 2.603, 24.424], [5.108, 0.036, 18.695], [1.547, 2.679, 24.476], [1.649, 6.105, 24.355], [1.202, 0.688, 22.936], [4.8, 6.815, 13.781], [8.799, 8.061, 20.119], [6.519, 4.089, 14.464], [2.599, 1.464, 19.019], [10.31, 9.784, 22.343], [3.952, 7.724, 22.393], [1.874, 6.622, 20.95], [4.661, 9.276, 17.096], [6.236, 10.49, 24.682], [9.667, 5.882, 18.037], [7.676, 9.234, 21.295], [0.349, 2.408, 20.688], [0.162, 0.564, 18.006], [3.439, 7.724, 20.472], [2.352, 1.348, 17.082], [5.183, 2.004, 20.552], [7.984, 4.247, 23.789], [4.25, 9.234, 14.881], [6.515, 0.872, 22.378], [7.877, 7.469, 14.241], [7.95, 1.707, 19.921], [6.746, 2.686, 24.272], [9.377, 5.98, 23.802], [3.902, 0.874, 22.428], [4.103, 5.962, 24.313], [9.672, 2.087, 19.137], [2.778, 1.07, 24.075], [6.307, 10.398, 16.304], [4.067, 7.779, 18.513], [0.104, 7.302, 14.558], [9.517, 9.836, 15.299], [4.921, 6.352, 20.538], [7.92, 9.642, 18.715], [7.432, 6.58, 21.696], [2.461, 4.172, 20.084], [6.408, 6.217, 15.387], [9.097, 3.292, 15.029], [3.757, 5.844, 11.692], [3.068, 3.438, 17.451], [8.868, 5.758, 16.227], [9.204, 4.031, 18.806], [2.406, 9.482, 20.18], [5.462, 0.68, 14.38], [5.641, 1.295, 10.504], [4.095, 4.016, 13.363], [5.822, 2.805, 17.808]]}, "structure_after_r2SCAN": {"cell_angstrom": [10.5, 10.5, 30.0], "elements": "O O O Si O O O Si Si Si O O O O Si O O O O O O O O O O Si Si O O O Si Si O Si O O Si O O O Si Si Si O Si O O Si O O O O O O O O Si O Si O O Si Si O Si O Si Si O Si O O O Hf O O Hf O O Hf O O O Hf O O Hf Hf Hf O O Hf Hf O O O Hf Hf O O O O O O O Hf O Hf Hf Hf O O O O O O O Hf O O Hf O O Hf O Hf O O O Hf Hf O Hf O O O O O O O O Hf Hf O O Ra O O O O Ra Dy Ra Dy O O O O Dy Dy O Ra", "tags": "100111011010110110000010100110101110001000001010011100100010110000110111221221111112122221112211212222122111121212221111221121111111212112222121111111111111111111", "positions_angstrom": [[7.729, 0.857, 14.201], [8.244, 7.063, 5.318], [1.873, 1.411, 7.137], [2.431, 4.053, 13.492], [1.047, 5.213, 17.297], [0.804, 2.662, 16.43], [1.326, 9.439, 7.406], [6.599, 6.246, 10.861], [0.173, 3.053, 9.539], [7.905, 9.722, 8.614], [5.967, 2.285, 12.411], [9.821, 8.393, 6.596], [7.683, 7.25, 11.542], [0.167, 2.222, 10.957], [4.308, 3.884, 6.526], [1.666, 0.148, 12.009], [4.108, 3.782, 10.704], [9.495, 9.501, 8.943], [7.973, 9.884, 5.403], [5.726, 4.216, 5.803], [7.394, 2.097, 5.67], [3.8, 10.243, 7.632], [8.697, 9.458, 12.565], [7.485, 3.846, 7.72], [7.35, 5.681, 9.555], [7.238, 3.66, 6.107], [0.405, 1.994, 6.887], [1.772, 3.378, 9.33], [6.22, 4.964, 11.896], [1.698, 5.361, 7.873], [4.615, 8.32, 13.408], [2.68, 9.256, 8.254], [2.374, 6.082, 10.195], [2.981, 9.874, 11.421], [10.146, 1.102, 13.256], [7.784, 0.582, 7.733], [1.443, 4.853, 6.343], [3.001, 4.612, 5.832], [1.854, 5.302, 12.704], [8.394, 4.509, 5.328], [8.338, 4.94, 8.578], [3.43, 1.327, 7.527], [1.965, 6.646, 8.812], [0.536, 7.417, 8.869], [7.562, 8.289, 12.764], [4.382, 4.26, 8.13], [9.531, 4.229, 9.532], [0.031, 8.687, 7.999], [7.431, 8.528, 7.575], [2.612, 9.614, 9.865], [4.252, 0.32, 11.698], [6.063, 9.028, 12.91], [0.649, 3.451, 6.25], [0.347, 5.81, 5.539], [6.959, 10.139, 9.862], [4.195, 2.248, 6.439], [9.213, 5.822, 5.854], [9.158, 5.789, 7.481], [5.727, 3.794, 12.963], [9.852, 1.128, 6.006], [3.36, 8.506, 12.299], [0.861, 1.531, 12.255], [8.248, 0.815, 6.179], [3.086, 7.684, 8.194], [8.273, 8.459, 6.16], [10.147, 2.132, 8.282], [1.767, 3.998, 16.52], [3.413, 3.542, 9.323], [3.798, 1.894, 8.999], [9.018, 0.019, 13.756], [1.993, 4.474, 14.998], [5.249, 6.988, 10.576], [9.235, 0.83, 22.153], [5.312, 9.666, 22.854], [7.8, 6.632, 18.616], [4.038, 2.524, 24.052], [5.511, 5.987, 22.541], [6.079, 7.755, 16.717], [9.62, 7.694, 21.811], [5.78, 6.3, 18.373], [5.477, 5.173, 16.846], [9.72, 5.974, 20.039], [10.277, 9.442, 20.088], [2.931, 7.549, 23.798], [10.31, 7.779, 17.931], [1.143, 4.2, 22.359], [5.405, 2.454, 22.511], [7.865, 0.787, 23.69], [0.474, 6.196, 22.341], [3.911, 1.228, 15.676], [2.519, 9.67, 17.03], [6.8, 0.036, 19.988], [2.691, 4.202, 23.661], [3.492, 9.504, 24.247], [8.977, 3.714, 21.841], [5.075, 9.4, 20.745], [0.073, 2.398, 22.618], [3.841, 0.427, 20.046], [6.11, 7.935, 23.343], [6.96, 5.774, 24.039], [3.897, 4.107, 22.016], [6.426, 4.172, 22.134], [1.767, 2.602, 13.085], [8.825, 9.308, 23.652], [1.237, 8.144, 22.889], [1.018, 9.302, 18.449], [6.457, 4.495, 19.239], [8.147, 10.245, 16.617], [8.021, 4.763, 20.338], [8.086, 7.408, 23.213], [8.424, 1.599, 16.973], [9.234, 2.457, 24.171], [5.144, -0.08, 18.476], [1.56, 2.532, 24.224], [1.662, 5.958, 24.102], [1.215, 0.541, 22.683], [4.856, 6.772, 13.675], [8.79, 7.952, 19.883], [6.546, 4.03, 14.327], [2.7, 1.399, 18.77], [10.322, 9.637, 22.09], [3.965, 7.577, 22.14], [1.87, 6.5, 20.705], [4.667, 9.176, 16.897], [6.249, 10.344, 24.429], [9.66, 5.777, 17.845], [7.679, 9.11, 21.062], [0.347, 2.245, 20.435], [0.249, 0.468, 17.792], [3.44, 7.588, 20.224], [2.32, 1.27, 16.869], [5.222, 1.858, 20.329], [7.997, 4.1, 23.537], [4.26, 9.192, 14.714], [6.528, 0.725, 22.125], [7.938, 7.491, 14.094], [7.977, 1.608, 19.707], [6.759, 2.539, 24.02], [9.39, 5.833, 23.549], [3.915, 0.727, 22.176], [4.116, 5.815, 24.06], [9.673, 1.973, 18.867], [2.79, 0.923, 23.822], [6.261, 10.355, 16.089], [4.062, 7.654, 18.258], [0.134, 7.163, 14.503], [9.536, 9.744, 15.105], [4.906, 6.217, 20.292], [7.939, 9.541, 18.49], [7.435, 6.437, 21.45], [2.455, 4.01, 19.853], [6.547, 6.15, 15.237], [9.073, 3.175, 14.924], [3.791, 5.846, 11.67], [3.066, 3.387, 17.2], [8.841, 5.658, 16.033], [9.196, 3.917, 18.581], [2.428, 9.365, 19.92], [5.428, 0.644, 14.195], [5.642, 1.273, 10.469], [4.087, 3.999, 13.322], [5.775, 2.664, 17.551]]}, "notes_on_the_results": {"known_limit": "Where our DFT code holds a lanthanide's 4f shell in the core, it uses pslibrary's PAW files with an added f projector. That projector was set by agreement with VASP, so a repeat in VASP isn't wholly independent. "}, "run_times": ["melt and quench of 2 cells with the learned potential PET-MAD, 64 runs (162 atoms): 3,016 to 5,166 s each on 4 vCPUs (AMD EPYC, Intel Xeon).", "r²SCAN relaxation in our DFT code, 126 runs (162 atoms): 286 to 3,027 s each on 16 vCPUs (AMD EPYC, Intel Xeon).", "HSE06 single point in our DFT code, 4 runs (162 atoms): 567 to 840 s each on 16 vCPUs (AMD EPYC)."]}